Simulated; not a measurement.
{"formula": "Cu2ZnSnSe3S", "space_group": "P1", "property": "surface energy and band edges", "of": {"face": "(1 0 0)", "terminations": ["Se, with Zn at 0.78 Å beneath it as cut", "Cu, with Se at 0.67 Å beneath it as cut"]}, "method": {"name": "r²SCAN on a slab", "program": "dft"}, "notes": ["The cut breaks 5.7 Cu–Se (2.42 to 2.43 Å), 2.8 Cu–S (2.27 Å) and 2.8 Zn–Se (2.47 Å) bonds per nm², for the two new faces together.", "The slab's two sides differ, so its energy and stress are their means, and any pair of numbers is in the order of the terminations.", "The slab is bare and stoichiometric. A learned potential (PET-OMat) chose its cut.", "The values leave out spin–orbit coupling.", "The remaining notes are on the crystal's structure and ground state.", "r²SCAN puts Cu's and Ag's filled d levels too high, so such a compound's gap is typically 0.6 to 1.1 eV too narrow, and can close."], "caution": "Some of these results are doubtful; see the notes after them.", "values": {"mean_surface_energy_J_per_m2": null, "ionisation_energy_eV": null, "electron_affinity_eV": null}, "structure": {"cell": {"a": 5.625, "b": 5.627, "c": 6.872, "alpha": 114.05, "beta": 113.9, "gamma": 90.16}, "sites": [["Cu", "1a", 0, 0, 0], ["Cu", "1a", 0.2953, 0.7635, 0.5282], ["Zn", "1a", 0.5277, 0.4827, 0.0084], ["Sn", "1a", 0.7702, 0.2402, 0.5157], ["Se", "1a", 0.1623, 0.6411, 0.7755], ["Se", "1a", 0.3739, 0.373, 0.2542], ["Se", "1a", 0.9134, 0.8537, 0.2547], ["S", "1a", 0.6448, 0.1129, 0.7714]], "relaxed_in": "r²SCAN", "starting_structure": "a calculated one from the Materials Project", "slab": {"atoms": 32, "thickness_A": 20.1, "surface_cell": {"a": 5.63, "b": 6.87, "gamma": 114.0}}}, "ground_state": {"method": "r²SCAN", "program": "dft", "energy_above_hull_meV_per_atom": 16, "magnetic_order": "none"}, "notes_on_the_results": {"notes": ["As cut, the slab seems to have an electric field inside, from a polar cut or from charge that passes between its sides, and it wasn't relaxed. Another termination of this face needn't have one. Such a field tilts a slab's levels, and makes its energy depend on its thickness. So its figures are unreliable, and none is given as a value."], "on_the_method": {"known_error": "None applies, since it gives no value."}}, "run_times": {"this_property": ["The learned potential PET-OMat, first guess at the structure, which DFT may not use (8 atoms): 15 s on 4 vCPUs (AMD EPYC).", "The learned potential PET-OMat, screening and relaxations of candidate slabs, 6 runs (at most 128 atoms): from 37 s (1 face) to 2.5 min (14 faces) on 16 vCPUs, summing to 7.2 min.", "r²SCAN single point, 34 runs: from 22 s (16 atoms, 105 k-points) to 5.3 min (64 atoms, 48 k-points, cell with vacuum) on 16 vCPUs (AMD EPYC), summing to 68 min.", "r²SCAN single point, 8 runs: from 22 s (8 atoms, 150 k-points) to 59 s (24 atoms, 9 k-points, cell with vacuum) on 4 vCPUs (AMD EPYC), summing to 4.7 min.", "r²SCAN relaxation in a fixed cell, 6 runs (cell with vacuum): from 45 s (24 atoms, 16 k-points, 5 steps) to 3.4 min (40 atoms, 36 k-points, 5 steps) on 16 vCPUs (AMD EPYC), summing to 10 min.", "HSE06 single point with band energies, 2 runs (8 atoms, 100 k-points): 54 s (bands at 7 k-points) and 57 s (bands at 2 k-points) on 16 vCPUs (AMD EPYC).", "HSE06 single point, 3 runs: from 3.0 min (8 atoms, 100 k-points) to 11 min (24 atoms, 9 k-points, cell with vacuum) on 16 vCPUs (AMD EPYC), summing to 25 min.", "r²SCAN single point with band energies, 2 runs (8 atoms, bands at 1 k-point): 20 s (100 k-points) and 22 s (5×5×5 k-mesh) on 4 vCPUs (AMD EPYC).", "Together these used 30 vCPU-hours.", "These runs were for 11 cuts of its faces together."]}}